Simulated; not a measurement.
{"formula": "C6H10N4O", "space_group": "P-1", "property": "relaxed structure and formation energy", "method": {"name": "r²SCAN+rVV10", "program": "dft", "known_error": "On molecular and organic crystals with hydrogen in our tests, none with a Hubbard U, it put 14 formation energies 0.1 eV per atom below their measured enthalpies, and made volumes 5% too small, on average. Its competing phases and elements may have used any of our builds. Put on one zero, their energies agreed within 0.13 meV per atom in nine of ten, but about one magnetic run in fifty ended in another state."}, "notes": ["The hull is built from a list of measured and predicted phases of these elements, in the same method. Most of those were relaxed by a learned potential and then loosely by DFT, which in a few left the potential's cell as it was.", "The formation energy leaves out zero-point energy, which matters with so much hydrogen, and in our tests those of compounds rich in N–H bonds lay 0.06 to 0.19 eV per atom below their measured enthalpies.", "The cohesive energy is relative to free atoms, and not to free molecules.", "An organic compound can lie far above the hull and still keep, since its bonds change only over high barriers.", "The groups are judged by their atoms' distances, and leave out bonds to metals.", "A label such as C1 counts that element's sites, in the structure's order.", "The formation energy is relative to graphite, H₂ molecules, O₂ molecules and N₂ molecules.", "Our list of phases has no other structure of this formula, so none was compared.", "In a crystal of molecules, the gap in r²SCAN+rVV10 was typically 35 to 45% narrower than by G₀W₀ in our tests."], "values": {"formation_energy_eV_per_atom": -0.168, "energy_above_hull_meV_per_atom": 190, "cohesive_energy_eV_per_atom": 4.53, "band_gap_eV": 4.21, "gap_is_direct": false, "least_direct_gap_eV": 4.24, "density_g_per_cm3": 1.25, "volume_Å3_per_atom": 9.76, "magnetic_order": "none", "covalent_groups_of_non_metals_per_formula_unit": {"C4H2N3O": 1, "C2H8N": 1}, "dimensions_of_bonding": 0, "is_polar": false, "nearest_neighbours_Å": {"H–N": 1.01, "C–H": 1.09, "C–N": 1.16, "C–O": 1.27, "C–C": 1.4}, "neighbours": {"C1": "1 O at 1.27 Å, 1 N at 1.33 Å and 1 C at 1.44 Å", "C2": "3 C (2 at 1.40 and 1 at 1.44 Å)", "C3 and C4": "1 N at 1.16 Å and 1 C at 1.40 Å (N–C–C 178°)", "C5 and C6": "3 H at 1.09 Å and 1 N at 1.48 Å", "H1 and H7": "1 N at 1.02 to 1.04 Å, facing 1 O at 1.75 to 1.91 Å (N–H···O 158 to 176°)", "H2, H4, H5, H6, H9 and H10": "1 C at 1.09 Å", "H3": "1 N at 1.01 Å, facing 1 N at 2.06 Å (N–H···N 140°)", "H8": "1 N at 1.03 Å, facing 1 O at 2.03 Å (N–H···O 140°)", "O": "1 C at 1.27 Å", "N1": "2 H at 1.01 and 1.02 Å (117° apart) and 1 C at 1.33 Å", "N2 and N3": "1 C at 1.16 Å", "N4": "2 H at 1.03 and 1.04 Å (108° apart) and 2 C at 1.48 Å (C–N–C 114°)"}, "lowest_mixture_of_other_formulas": [{"formula": "NH3", "space_group": "P2_13", "share_of_atoms": 0.381, "formation_energy_eV_per_atom": -0.365, "structure_is_from": "the Materials Project"}, {"formula": "NH4CH2O2N", "space_group": "Ibam", "share_of_atoms": 0.262, "formation_energy_eV_per_atom": -0.731, "structure_is_from": "the Materials Project"}, {"formula": "C", "share_of_atoms": 0.238}, {"formula": "C3H6N6", "space_group": "P2_1/c", "share_of_atoms": 0.119, "formation_energy_eV_per_atom": -0.23}], "energy_above_that_mixture_meV_per_atom": 190}, "measured": ["Measured at 123 K: a = 7.188 Å, b = 8.215 Å, c = 8.566 Å, α = 71.61°, β = 65.91° and γ = 75.77° (Turner et al., CrystEngComm, 2008; COD 7200459). The relaxed volume is 5.6% smaller. In the measured cell, the relaxed fractional coordinates put every atom but H within 0.09 Å of its measured place, and every H within 0.22 Å. A measured place of H is often rough, above all where it was found with X-rays, which hardly see H and put it too near the atom that it is bonded to.", "Measured: volume 10.34 Å³/atom (123 K, diffraction)."], "structure": {"cell": {"a": 7.135, "b": 8.011, "c": 8.44, "alpha": 71.11, "beta": 64.8, "gamma": 75.89}, "sites": [["C", "2i", 0.0408, 0.1855, 0.1087], ["C", "2i", 0.0589, 0.3149, 0.1856], ["C", "2i", 0.1025, 0.5508, 0.762], ["C", "2i", 0.2518, 0.3125, 0.1918], ["C", "2i", 0.2997, 0.6899, 0.2843], ["C", "2i", 0.3982, 0.8766, 0.4136], ["H", "2i", 0.1536, 0.9083, 0.9534], ["H", "2i", 0.1333, 0.7292, 0.3507], ["H", "2i", 0.2715, 0.7321, 0.8528], ["H", "2i", 0.2343, 0.9107, 0.493], ["H", "2i", 0.3316, 0.6637, 0.1561], ["H", "2i", 0.3537, 0.5731, 0.3708], ["H", "2i", 0.3538, 0.9496, 0.1704], ["H", "2i", 0.4305, 0.1907, 0.8281], ["H", "2i", 0.4646, 0.7589, 0.4904], ["H", "2i", 0.4831, 0.9887, 0.3733], ["O", "2i", 0.197, 0.0747, 0.049], ["N", "2i", 0.142, 0.8174, 0.8978], ["N", "2i", 0.2403, 0.4406, 0.7194], ["N", "2i", 0.4139, 0.3059, 0.1972], ["N", "2i", 0.4141, 0.8383, 0.2479]], "relaxed_in": "r²SCAN+rVV10", "before_relaxation": {"source": "a measured one from the Crystallography Open Database", "space_group": "P-1", "cell": {"a": 7.188, "b": 8.215, "c": 8.566, "alpha": 71.61, "beta": 65.91, "gamma": 75.77}, "sites": [["C", "2i", 0.0449, 0.1827, 0.1099], ["C", "2i", 0.065, 0.3079, 0.1858], ["C", "2i", 0.0964, 0.557, 0.765], ["C", "2i", 0.2562, 0.3071, 0.1935], ["C", "2i", 0.3027, 0.687, 0.2841], ["C", "2i", 0.4085, 0.8697, 0.4075], ["H", "2i", 0.147, 0.897, 0.947], ["H", "2i", 0.156, 0.72, 0.3461], ["H", "2i", 0.247, 0.748, 0.854], ["H", "2i", 0.2648, 0.9009, 0.4791], ["H", "2i", 0.3221, 0.6622, 0.1734], ["H", "2i", 0.3543, 0.5836, 0.3584], ["H", "2i", 0.367, 0.932, 0.169], ["H", "2i", 0.435, 0.189, 0.831], ["H", "2i", 0.4693, 0.7672, 0.4758], ["H", "2i", 0.4854, 0.9663, 0.3739], ["O", "2i", 0.2003, 0.0733, 0.05], ["N", "2i", 0.1367, 0.8201, 0.8969], ["N", "2i", 0.2315, 0.4482, 0.7241], ["N", "2i", 0.4163, 0.3016, 0.2006], ["N", "2i", 0.4174, 0.8313, 0.2455]]}}, "notes_on_the_results": {"notes": ["DFT reaches this structure both by itself and after a learned potential has taken the relaxation's first steps. No distortion of lower symmetry was looked for, except any that an order of spins or orbitals brings, so the crystal may be unstable against one.", "Its volume ends 6% smaller than in the measured structure from which it began. The calculation leaves out thermal and zero-point expansion.", "The strongest bonds, judged by their lengths, form separate C₂H₈N and C₄H₂ON₃ groups, and the shortest contact between those is H–O at 1.75 Å. Between atoms other than H it is O–N at 2.74 Å.", "The relaxed crystal is itself among the listed phases, and the Materials Project or the COD lists a sample in its space group.", "No moments survive from a start with parallel spins.", "The band gap is indirect, from the zone-boundary point k = (0.5, 0, 0.5) to a point near k = (0.39, 0.6, 0.32). The least direct gap lies at the zone-boundary point k = (0.5, 0, 0.5). Here k is in the reciprocal axes of the conventional cell."]}, "run_times": {"relaxation_and_ground_state": ["The learned potential PET-MAD, first guess at the structure, which DFT may not use (42 atoms): 25 s on 4 vCPUs (Intel Xeon).", "r²SCAN+rVV10 single point, 2 runs (42 atoms, 24 k-points, spin-polarised): 11 to 13 s each on 16 vCPUs (AMD EPYC).", "r²SCAN+rVV10 relaxation, 4 runs (42 atoms): from 13 s (18 k-points, 5 steps) to 27 s (24 k-points, 16 steps) on 16 vCPUs (AMD EPYC), summing to 72 s.", "r²SCAN+rVV10 single point with band energies, 2 runs (42 atoms, 36 k-points): 6 s (bands at 23 k-points) and 12 s (bands at 126 k-points) on 16 vCPUs (AMD EPYC).", "Together these used 32 vCPU-minutes."]}}